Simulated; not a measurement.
{"formula": "SrCuTeF", "space_group": "P4/nmm", "property": "point defect", "of": {"defect": "I on Te's site"}, "method": {"name": "r²SCAN supercell at one k-point, searched from several starting structures in PBEsol, corrected for its size, and set against HSE06's band edges", "program": "VASP 6.6.1, with our DFT code for the band edges and the permittivity, and pydefect 0.10.1 for the correction", "known_error": "Twenty donors' levels were 0.15 eV from measured ones on average, but the seven deeper than 0.1 eV were 0.4 off and the worst 1.4; formation energies were 0.5 eV off for Schottky and Frenkel pairs, nearly all in halides, and a like calculation of neutral oxygen vacancies was 0.8 eV off."}, "notes": ["Charges from +1 to −1 were calculated, in a supercell of 48 atoms whose images lie 9.5 Å apart. There, at one mean-value k-point, away from Γ, VASP relaxed eleven defect structures with PBEsol, and then, with r²SCAN, the best at each charge that the defect held. A relaxation stops, often at its first step in the second functional, once it is predicted to gain under 4 meV more in the first or 8 meV in the second, and that gain is counted. One that runs out of steps may have up to 50 meV left. The size correction (after Kumagai and Oba) uses a static permittivity of 12.1 to 13.1 by axis.", "F₂ and I₂ are taken as no richer than at 1000 K and 1 bar, and all else is at 0 K.", "The remaining notes are on the crystal's structure and ground state.", "r²SCAN puts Cu's and Ag's filled d levels too high, so such a compound's gap is typically 0.6 to 1.1 eV too narrow, and can close.", "With spin–orbit coupling a gap in r²SCAN is usually too narrow, so it needn't be nearer the real one than the gap without."], "caution": "Some of these results are doubtful; see the notes after them.", "values": {"host_band_gap_eV": 2.54, "stable_charges": [1, -1], "transition_levels": [{"charges": "+1/-1", "above_valence_band_eV": 1.85, "below_conduction_band_eV": 0.69}], "formation_energy_with_fermi_level_at_valence_band_top_eV": {"+1": 0.47, "0": 2.64, "-1": 4.18}, "formation_energy_with_fermi_level_in_mid_gap_eV": 1.75, "growth_for_these_energies": {"favours_the_defect": "most", "chemical_potentials_from_elements_at_0_K_eV": {"I": -1.14, "Te": -0.22}, "in_equilibrium_with": ["the phases into which the crystal would decompose, in its place", "elemental Cu", "solid Cu₇Te₄ from OQMD", "solid SrF₂ from the Materials Project", "solid SrTe from the Materials Project", "solid SrIF from the Materials Project"]}, "capture_of_a_carrier": {"charge_before": -1, "captures": "hole", "zero_phonon_line_eV": 1.54, "relaxation_energy_eV": 0.43, "mean_phonon_energy_meV": 16, "huang_rhys_factor": 25.9, "classical_barrier_to_nonradiative_capture_eV": 0.73, "emission_peak_if_radiative_eV": 1.11, "emission_width_at_300_K_eV": 0.36}}, "structure": {"origin_choice": 2, "cell": {"a": 4.24, "c": 9.206}, "sites": [["Sr", "2c", 0.25, 0.25, 0.3542], ["Cu", "2a", 0.75, 0.25, 0], ["Te", "2c", 0.25, 0.25, 0.8262], ["F", "2b", 0.75, 0.25, 0.5]], "relaxed_in": "r²SCAN", "starting_structure": "a calculated one from the Materials Project"}, "ground_state": {"method": "r²SCAN", "program": "our DFT code", "energy_above_hull_meV_per_atom": 11, "magnetic_order": "none"}, "notes_on_the_results": {"notes": ["Aligned by the mean electrostatic potential, HSE06's valence-band top lies 0.51 eV below r²SCAN's, and its conduction-band bottom 0.20 eV above r²SCAN's, whose gap is 1.84 eV with the supercell's settings. These values leave out spin–orbit coupling, which narrows the ground state's gap by 0.15 eV. Unless it is said below, a deep level stays put while those edges move, so its depth changes by that edge's shift.", "The level (+1/−1) takes more than one electron at once (negative U), and there the charge 0 lies 0.31 eV higher.", "At a charge of +1, it has 4 Cu at 3.21 to 3.28 Å, 5 Sr at 3.46 to 4.39 Å and 4 F at 3.69 to 3.74 Å, where Te had 4 Cu at 2.66 Å, 5 Sr at 3.43 to 4.35 Å and 4 F at 3.68 Å. At a charge of −1, it has 4 Cu at 3.03 to 3.46 Å, 5 Sr at 3.20 to 3.54 Å and 4 F at 3.21 to 3.27 Å, where Te had 4 Cu at 2.66 Å and 4 Sr at 3.43 Å, and lies 0.7 Å off the site, and 2 Cu atoms have moved 1.0 to 1.2 Å off their sites.", "These energies put the crystal 11 meV per atom above its competing phases of other formulas, which is within the functional's error, so it is taken as level with them, which narrows the chemical potentials' range or fixes them.", "At a charge of −1 the defect can capture a hole from the valence-band top, which frees 1.54 eV. The atoms then move, by 4.4 amu^½ Å in mass-weighted distance, and give 0.43 eV to phonons, so the emission peaks at 1.11 eV. Of that relaxation, 0.15 eV is the correction for the cell's size, mostly for the ions' polarisation beyond it. The motion and its forces are only those within the cell. By the forces that set off that motion, the phonons' mean energy is 16 meV, and so the Huang–Rhys factor is 26. That makes the band 0.20 eV wide at half its height in the cold, and 0.36 eV at 300 K. The two states' parabolas cross 0.73 eV up, which is the classical barrier to capture without light. Any error in HSE06's gap passes into these energies. This capture is at the level (0/−1), 1.54 eV above the valence-band top and 1.00 eV below the conduction-band bottom. That isn't among the levels above, since the state at a charge of 0 misses being stable by 0.31 eV where it comes nearest. In that state, with one unpaired electron and 60% of the atoms' spin on four Cu and one I, it has 4 Cu at 2.83 to 3.30 Å, 5 Sr at 3.30 to 3.89 Å and 4 F at 3.36 to 3.39 Å, where Te had 4 Cu at 2.66 Å and 4 Sr at 3.43 Å, and lies 0.4 Å off the site, and 2 Cu atoms have moved 1.0 to 1.1 Å off their sites. Stiff modes rule the phonons' mean energy, so the Huang–Rhys factor is a lower bound. In our tests in GaN, this method's emission peaks were 0.15 to 0.9 eV too low.", "At a charge of −1 at least one starting structure didn't settle, or rearranged the whole cell, and is left out.", "Only the nearest neighbours are listed, so longer bonds may be left out. HSE06 often makes so wide a gap too narrow, by a few tenths of an eV or, in the widest, by over 2 eV, so levels may lie further from one edge or both than is given, and one just inside the true gap may be missed. The edges' error also passes into the formation energies of charged states, and of those with a shallow or localised carrier."]}, "run_times": {"this_property": ["Our DFT code, r²SCAN single point (8 atoms, 64 k-points): 6 s on 4 vCPUs (AMD EPYC).", "Our DFT code, HSE06 single point (8 atoms, 64 k-points): 17 s on 16 vCPUs (AMD EPYC).", "Our DFT code, r²SCAN single point with band energies (8 atoms, 128 k-points, bands at 4 k-points): 9 s on 4 vCPUs (AMD EPYC).", "Our DFT code, r²SCAN DFPT Γ-point phonons, permittivity and Born charges with their ground state (8 atoms, 100 k-points, further k-points of its own for the field's response): 28 s on 16 vCPUs (AMD EPYC).", "pydefect, finite-size charge corrections, 11 runs: 2 to 3 s each on 4 vCPUs (AMD EPYC), summing to 31 s.", "Its runs, timed or not, include those on the perfect crystal, and any on an element, but not those behind its hull of competing phases."]}}